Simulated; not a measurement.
{"formula": "LaMgCuAg", "space_group": "F-43m", "property": "Bader charges", "method": {"name": "r²SCAN, with Bader's analysis of the density", "program": "our DFT code", "known_error": "In our tests on over 100 crystals, our DFT code's and VASP's mean charges of an element differed by 0.01 e in the median, and by about 0.3 e at most, in perchlorates, where our DFT code's match a calculation with all the electrons."}, "notes": ["A Bader charge is not an oxidation state: in a salt it's usually smaller, and in an alloy it also counts how the atoms share the space.", "Our own script averages the atoms' charges, and gives any maximum of the density on a bond between two like atoms of a non-metal or metalloid to those atoms.", "Electrons between the atoms, as in an electride, count as an atom's unless the density has a maximum there."], "structure": {"cell": {"a": 7.071}, "sites": [["La", "4a", 0, 0, 0], ["Mg", "4b", 0.5, 0.5, 0.5], ["Cu", "4c", 0.25, 0.25, 0.25], ["Ag", "4d", 0.75, 0.75, 0.75]], "relaxed_in": "r²SCAN", "starting_structure": "a calculated one from the Alexandria database"}, "values": {"mean_charges_e": {"La": 1.32, "Mg": 1.36, "Cu": -1.25, "Ag": -1.43}, "mean_basin_volumes_Å3": {"La": 22.6, "Mg": 8.7, "Cu": 26.5, "Ag": 30.5}}, "ground_state": {"method": "r²SCAN", "program": "our DFT code", "energy_above_hull_meV_per_atom": 75, "magnetic_order": "none"}, "run_times": {"this_property": ["Our DFT code, r²SCAN single point with Bader charges (4 atoms, 13×13×13 k-mesh): 14 s on 4 vCPUs (AMD EPYC)."]}}